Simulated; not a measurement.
{"case": "Na as an interstitial at the interface of SiO₂ on Si₀.₇₅Ge₀.₂₅(001)", "method": "The results below are calculated by density functional theory, and not measured. Each follows the name of its functional. The learned potential PET-MAD relaxed 259 starting structures. From its lowest, the roomiest holes, forms found in other regions and displacements of the best, r²SCAN in our DFT code (PAW, 500 eV, Gaussian smearing of 0.1 eV) relaxed 34 to 0.02 eV/Å on a shifted 3×3 k-mesh, and gave the listed sites' values on 5×5. The slab has a dipole correction. Its two ends are held, at the distance that PET-MAD's relaxation or else the clean cell gave, unless r²SCAN's stress across it was over 0.3 GPa and so reset that. HSE06, also in our DFT code, ran on the whole cell at r²SCAN's structures. Its value is its difference from r²SCAN on 3×3, added to r²SCAN's. Taking that on 2×2 instead moves the energies and shifts that are given by up to 0.01 eV. For 1 of HSE06's sites our DFT code warned that a state with a gap or unpaired electrons might lie lower, which wasn't pursued. For the lower density, only each region's lowest site, and any undistorted rival of a distorted one, were relaxed again by r²SCAN in a wider cell, with spin where they had it and values on 3×3. The meshes leave a change of under about 0.03 eV between the densities unresolved. A site has spin only where a moment is given. Nothing has spin–orbit coupling.", "check_against_measurements": "This method failed its check against measurements: at Si/SiO₂, r²SCAN missed six segregation energies from silicon's interior by 0.46 eV (root mean square), binding all five donors and acceptors 0.4 to 0.5 eV too weakly, and HSE06 did no better. Four energies that involve the oxide's interior put the dopant 2.5 to 4.6 eV too high there, and five potential steps missed measured changes in the band offset, mostly at unknown densities of dopant, by 1.06 eV, against 0.64 eV for guessing no change. No measurement tested the offsets themselves, which site is lowest, or any interface but SiO₂ on Si and on SiC.", "numerical_checks": "In 13 cases at insulators, r²SCAN single points in VASP came within 0.06 eV of our DFT code's for one segregation energy each and any shift, and a finer k-mesh moved those by up to 0.03 eV. A longer search found one lower site for that energy, of N by 0.18 eV, and a form of Se in Si that only a dense sheet can take.", "limits": "This is one ordered interface at 0 K, with one dopant atom in each cell. It has no steps, dislocations, vacancies, clusters or second phases, which can dominate a real sample, and nothing tests whether so much of the dopant would dissolve.", "interface": "Calculated figures here are r²SCAN's, unless another method is named. The slab has 29 Å of Si₀.₇₅Ge₀.₂₅(001), at r²SCAN's lattice constant (a = 5.495 Å), under 17 Å of SiO₂. The Si₀.₇₅Ge₀.₂₅ is an ordered stand-in for the random alloy, in which every atom has one Ge and three Si neighbours. Its planes come in pairs, alternately of pure Si and half Ge, and it ends in one plane of pure Si, so no Ge bonds to O. The oxide is one small network of SiO₄ tetrahedra, of about 2.2 g/cm³ on average, which stands in for the glass but repeats with the cell. The middle of its widest cage is about 3.0 Å from the nearest atom. No bond dangles, and hydrogen closes both outer faces. The cell has four Si atoms that bond both to O and to the semiconductor, with which they are counted. They lie in one plane, and each has two O neighbours. Two O atoms each bridge two of them. It is from 144 networks that were annealed by switching bonds under a model of springs. Of the denser ones, the learned potential PET-MAD picked and annealed four of low energy, and r²SCAN's energies chose among those. A real interface has many local structures, and this is only one. It was relaxed in r²SCAN with its top free, and its outer atoms at both ends are held from then on. Two dozen coolings of 3 ps with PET-MAD, which began at 700 to 1900 K, all returned to it.", "definitions": "The segregation energy is that of the cell with Na on the lowest site found at the interface, less that with it on the lowest found in one side's interior, both as an interstitial. It is negative where the dopant prefers the interface, which reaches from about 3.9 Å under the boundary to 2.7 Å over it. The boundary is the height at which Si₀.₇₅Ge₀.₂₅, below, meets SiO₂. The energies in sites count from that lowest site at the interface. Every cell is neutral and has one dopant, so in an interior too the dopants form a sheet. Its carriers can pass to the other side, 1 to 2 nm away, so that reference isn't a bulk crystal's at a set Fermi level. The shift, or potential step, is the rise that the dopant gives to the bands of SiO₂ against those of Si₀.₇₅Ge₀.₂₅, from the electrostatic potential at each side's deep atoms. Na was also tried in place of Ge, O or Si, with DFT only where the potential put that near the lowest. Sites that replace different atoms are compared at the chemical potentials that the crystals Si, Ge and SiO₂ set, which is the oxygen-poor limit, with silica or germania in the quartz form.", "warnings": ["Some of these results are doubtful; see the notes after them."], "dopant_density_in_1e14_per_cm2": 1.66, "segregation_energy_eV": {"from the interior of Si₀.₇₅Ge₀.₂₅": {"r2SCAN": -2.16, "HSE06": -2.08}, "from the interior of SiO₂": {"r2SCAN": null, "HSE06": null}}, "potential_step_eV": {"r2SCAN": -2.23, "HSE06": -2.29}, "lowest_site_at_the_interface": {"relaxed_in": "r2SCAN", "place": "the interface", "sort": "as an interstitial", "height_over_the_boundary_A": 1.4, "neighbours": "4 O at 2.27 to 2.67 Å"}, "partition_energy_eV": {"inside SiO₂ less inside Si₀.₇₅Ge₀.₂₅": {"r2SCAN": null, "HSE06": null}}, "at_a_lower_density_in_r2SCAN": {"dopant_density_in_1e14_per_cm2": 0.83, "segregation_energy_eV": {"from the interior of Si₀.₇₅Ge₀.₂₅": -2.46, "from the interior of SiO₂": null}, "potential_step_eV": -1.41, "neighbours_at_the_interface": "5 O at 2.31 to 2.75 Å"}, "sites": [{"relaxed_in": "r2SCAN", "place": "the interior of Si₀.₇₅Ge₀.₂₅", "sort": "as an interstitial", "height_over_the_boundary_A": -12.9, "neighbours": "3 Ge at 2.52 to 2.80 Å and 7 Si at 2.53 to 2.84 Å", "counts_as_the_interface": false, "energy_eV": {"r2SCAN": 2.16, "HSE06": 2.08}, "raises_the_upper_ends_levels_against_the_lowers_by_eV": {"r2SCAN": -0.11}}, {"relaxed_in": "r2SCAN", "place": "the interface", "sort": "as an interstitial", "height_over_the_boundary_A": -0.9, "neighbours": "2 O at 2.23 to 2.29 Å, 5 Si at 2.49 to 3.07 Å and 3 Ge at 2.88 to 3.00 Å", "counts_as_the_interface": true, "energy_eV": {"r2SCAN": 1.44}, "potential_step_eV": {"r2SCAN": -0.96}}, {"relaxed_in": "r2SCAN", "place": "the interface", "sort": "as an interstitial", "height_over_the_boundary_A": 1.3, "neighbours": "5 O at 2.25 to 2.70 Å", "counts_as_the_interface": true, "energy_eV": {"r2SCAN": 0.11, "HSE06": 0.11}, "potential_step_eV": {"r2SCAN": -2.19, "HSE06": -2.24}}, {"relaxed_in": "r2SCAN", "place": "the interface", "sort": "as an interstitial", "height_over_the_boundary_A": 1.4, "neighbours": "4 O at 2.27 to 2.67 Å", "counts_as_the_interface": true, "energy_eV": {"r2SCAN": 0.0, "HSE06": 0.0}, "potential_step_eV": {"r2SCAN": -2.23, "HSE06": -2.29}}, {"relaxed_in": "r2SCAN", "place": "the interior of SiO₂", "sort": "as an interstitial", "height_over_the_boundary_A": 7.1, "neighbours": "4 O at 2.35 to 2.55 Å", "counts_as_the_interface": false, "energy_eV": {"r2SCAN": 1.01}, "raises_the_upper_ends_levels_against_the_lowers_by_eV": {"r2SCAN": -2.35}}, {"relaxed_in": "r2SCAN", "place": "the interior of SiO₂", "sort": "as an interstitial", "height_over_the_boundary_A": 7.8, "neighbours": "5 O at 2.47 to 2.81 Å", "counts_as_the_interface": false, "energy_eV": {"r2SCAN": 1.05}, "raises_the_upper_ends_levels_against_the_lowers_by_eV": {"r2SCAN": -2.52}}], "change_in_an_electrons_potential_energy": {"about": "In r²SCAN, with the dopant on that lowest site: the median over the other atoms in slices of 4 Å, against the deep atoms of Si₀.₇₅Ge₀.₂₅.", "height_over_the_boundary_A": [-29, -27, -22, -18, -14, -10, -6, -2, 2, 6, 10, 14, 17], "eV": [0.01, 0.01, 0.0, -0.01, -0.05, -0.15, -0.36, -0.84, -2.11, -2.23, -2.23, -2.23, -2.23]}, "why_null": ["For r²SCAN's segregation energy from SiO₂, HSE06's segregation energy from SiO₂, r²SCAN's partition energy, HSE06's partition energy and the lower density's energy from SiO₂: inside SiO₂ the dopant trades charge with Si₀.₇₅Ge₀.₂₅, so that its energy there is largely that of charging the slab, and depends on its depth."], "structures": {"about": "Cartesian positions in Å, both relaxed in r²SCAN. The doped one has the lowest site at the interface, and began from PET-MAD's relaxed structure. Atoms count from 1.", "cell": [[7.7711, 0.0, 0.0], [0.0, 7.7711, 0.0], [0.0, 0.0, 60.6034]], "boundary_z": 36.75, "held_atoms": [81, 82, 83, 84, 85, 86, 87, 88, 89, 90, 91, 92, 93, 94, 95, 96, 97, 98, 105, 108, 119, 120, 121, 122, 143, 144, 148, 149, 162], "clean": ["Si 6.078 1.898 36.127", "Si 5.504 5.897 36.236", "Si 1.533 2.021 36.239", "Si 2.359 5.740 36.272", "Ge 5.836 3.930 34.938", "Si 5.748 7.756 34.843", "Ge 1.997 7.765 35.046", "Si 1.937 3.900 34.893", "Ge 3.876 3.869 33.500", "Si 3.837 0.013 33.499", "Ge 0.017 7.734 33.572", "Si 0.004 3.924 33.527", "Si 3.872 1.922 32.124", "Si 3.852 5.846 32.146", "Si 0.005 1.953 32.203", "Si 7.770 5.821 32.138", "Si 5.842 1.911 30.825", "Si 5.811 5.859 30.816", "Si 1.918 1.970 30.807", "Si 1.929 5.806 30.785", "Ge 5.847 3.883 29.454", "Si 5.804 0.002 29.433", "Ge 1.953 0.007 29.431", "Si 1.906 3.882 29.422", "Ge 3.862 3.880 28.041", "Si 3.898 0.006 28.034", "Ge 7.741 7.770 28.027", "Si 0.003 3.886 28.028", "Si 3.880 1.925 26.657", "Si 3.880 5.846 26.668", "Si 7.759 1.962 26.656", "Si 7.761 5.809 26.655", "Si 5.819 1.923 25.308", "Si 5.818 5.848 25.312", "Si 1.935 1.964 25.314", "Si 1.938 5.807 25.317", "Ge 5.842 3.887 23.938", "Si 5.800 -0.001 23.937", "Ge 1.959 -0.001 23.943", "Si 1.917 3.886 23.939", "Ge 3.857 3.885 22.535", "Si 3.897 0.000 22.536", "Ge 7.744 7.770 22.538", "Si 0.013 3.886 22.538", "Si 3.879 1.923 21.163", "Si 3.879 5.848 21.163", "Si 7.766 1.962 21.165", "Si 7.766 5.809 21.164", "Si 5.823 1.923 19.818", "Si 5.823 5.847 19.818", "Si 1.937 1.962 19.817", "Si 1.937 5.809 19.816", "Ge 5.845 3.885 18.445", "Si 5.805 0.000 18.445", "Ge 1.959 0.000 18.444", "Si 1.919 3.885 18.444", "Ge 3.860 3.885 17.041", "Si 3.902 0.000 17.043", "Ge 7.745 0.000 17.041", "Si 0.016 3.885 17.043", "Si 3.882 1.923 15.669", "Si 3.882 5.848 15.670", "Si 7.768 1.963 15.669", "Si 7.768 5.808 15.669", "Si 5.825 1.925 14.323", "Si 5.825 5.846 14.323", "Si 1.940 1.960 14.323", "Si 1.940 5.811 14.323", "Ge 5.845 3.886 12.947", "Si 5.808 0.000 12.954", "Ge 1.960 0.000 12.947", "Si 1.923 3.885 12.955", "Ge 3.858 3.886 11.545", "Si 3.908 0.000 11.554", "Ge 7.743 0.000 11.545", "Si 0.022 3.886 11.554", "Si 3.885 1.919 10.178", "Si 3.885 5.852 10.178", "Si 7.771 1.967 10.179", "Si 7.771 5.805 10.179", "Si 5.828 1.943 8.837", "Si 5.828 5.828 8.837", "Si 1.943 1.943 8.837", "Si 1.943 5.828 8.837", "Ge 5.828 3.886 7.463", "Si 5.828 0.000 7.463", "Ge 1.943 0.000 7.463", "Si 1.943 3.886 7.463", "H 4.639 3.886 6.500", "H 7.017 3.886 6.500", "H 6.982 0.000 6.528", "H 4.674 0.000 6.528", "H 3.132 0.000 6.500", "H 0.754 0.000 6.500", "H 0.789 3.886 6.528", "H 3.097 3.886 6.528", "Si 1.679 1.050 52.481", "Si 4.828 1.709 52.430", "Si 5.708 2.618 49.634", "Si 2.192 5.309 46.961", "Si 3.246 2.500 47.759", "Si 3.583 0.050 45.852", "Si 0.408 5.369 44.372", "Si 7.330 2.585 43.674", "Si 5.673 6.697 53.103", "Si 6.471 5.452 39.114", "Si 0.848 1.687 49.644", "Si 0.660 5.864 52.518", "Si 1.592 6.128 39.198", "Si 4.865 2.544 41.708", "Si 6.780 0.115 45.520", "Si 2.473 6.893 43.010", "Si 6.314 5.527 50.450", "Si 2.009 1.757 41.981", "Si 6.105 2.251 39.030", "Si 1.358 1.457 39.128", "Si 4.096 5.524 40.944", "Si 0.080 6.860 48.335", "H 1.034 1.482 53.723", "H 5.145 3.003 53.045", "H 1.519 4.835 53.103", "H 4.683 6.057 53.972", "O 3.940 5.775 36.702", "O 4.717 2.308 48.401", "O 1.003 2.541 42.951", "O 2.837 7.581 44.433", "O 5.131 1.861 40.260", "O 1.892 7.709 39.144", "O 7.511 1.467 39.168", "O 3.085 1.431 46.548", "O 4.602 4.114 41.515", "O 1.657 0.186 42.106", "O 6.360 3.845 39.051", "O 3.552 1.943 42.427", "O 3.183 6.577 46.803", "O 2.723 5.399 40.089", "O 7.180 4.125 44.143", "O 6.387 6.038 37.602", "O 1.572 5.553 37.682", "O 1.473 5.628 43.175", "O 5.177 0.104 45.642", "O 5.400 1.847 37.623", "O 7.171 6.200 53.504", "O 1.528 7.214 52.289", "O 1.319 5.033 45.647", "O 7.261 1.541 44.912", "O 7.687 1.903 36.373", "O 5.601 0.539 53.247", "O 3.244 1.429 52.516", "O 1.869 2.241 40.446", "O 3.824 6.472 42.227", "O 2.107 2.334 48.888", "O 0.114 5.846 39.786", "O 5.560 4.151 50.108", "O 0.990 1.846 51.244", "O 6.501 6.344 49.065", "O 0.839 0.116 49.308", "O 1.996 2.160 37.808", "O 0.016 5.309 51.121", "O 6.138 2.252 42.645", "O 7.269 6.691 44.551", "O 5.406 6.317 51.535", "O 7.231 2.360 49.160", "O 7.463 7.628 46.965", "O 3.104 4.016 47.231", "O 1.102 5.622 48.117", "O 5.280 6.094 40.001", "O 5.322 1.673 50.885"], "doped": ["Si 6.130 1.904 36.083", "Si 5.474 5.895 36.166", "Si 1.544 2.012 36.203", "Si 2.342 5.748 36.240", "Ge 5.826 3.925 34.926", "Si 5.749 7.769 34.822", "Ge 1.985 7.767 35.023", "Si 1.947 3.897 34.892", "Ge 3.870 3.862 33.477", "Si 3.834 0.026 33.495", "Ge 0.010 7.735 33.539", "Si 0.010 3.938 33.534", "Si 3.866 1.909 32.095", "Si 3.856 5.861 32.145", "Si 0.002 1.978 32.197", "Si 7.770 5.806 32.113", "Si 5.841 1.912 30.817", "Si 5.809 5.854 30.807", "Si 1.911 1.972 30.796", "Si 1.933 5.803 30.779", "Ge 5.841 3.882 29.445", "Si 5.801 0.001 29.432", "Ge 1.949 0.006 29.428", "Si 1.902 3.884 29.416", "Ge 3.855 3.875 28.025", "Si 3.897 0.004 28.030", "Ge 7.735 7.765 28.017", "Si 0.001 3.885 28.022", "Si 3.877 1.918 26.645", "Si 3.877 5.847 26.658", "Si 7.756 1.961 26.648", "Si 7.757 5.803 26.644", "Si 5.817 1.918 25.301", "Si 5.814 5.846 25.304", "Si 1.931 1.959 25.306", "Si 1.935 5.804 25.308", "Ge 5.838 3.883 23.930", "Si 5.797 -0.004 23.927", "Ge 1.954 -0.004 23.933", "Si 1.914 3.882 23.931", "Ge 3.853 3.882 22.523", "Si 3.895 -0.003 22.525", "Ge 7.740 7.766 22.524", "Si 0.011 3.883 22.527", "Si 3.876 1.919 21.151", "Si 3.876 5.845 21.151", "Si 7.763 1.960 21.153", "Si 7.763 5.805 21.151", "Si 5.821 1.920 19.806", "Si 5.820 5.845 19.805", "Si 1.934 1.959 19.805", "Si 1.935 5.806 19.804", "Ge 5.843 3.883 18.430", "Si 5.802 -0.003 18.430", "Ge 1.957 -0.003 18.430", "Si 1.917 3.883 18.430", "Ge 3.857 3.883 17.025", "Si 3.900 -0.002 17.027", "Ge 7.742 -0.002 17.025", "Si 0.014 3.883 17.027", "Si 3.881 1.920 15.652", "Si 3.881 5.846 15.652", "Si 7.766 1.961 15.652", "Si 7.766 5.806 15.652", "Si 5.824 1.924 14.305", "Si 5.824 5.844 14.305", "Si 1.938 1.959 14.305", "Si 1.938 5.809 14.305", "Ge 5.845 3.884 12.927", "Si 5.807 -0.001 12.934", "Ge 1.959 -0.002 12.927", "Si 1.922 3.884 12.935", "Ge 3.857 3.885 11.524", "Si 3.907 -0.001 11.533", "Ge 7.742 -0.001 11.524", "Si 0.022 3.885 11.533", "Si 3.885 1.918 10.156", "Si 3.885 5.851 10.156", "Si 7.771 1.966 10.156", "Si 7.771 5.804 10.156", "Si 5.828 1.943 8.812", "Si 5.828 5.828 8.812", "Si 1.943 1.943 8.812", "Si 1.943 5.828 8.812", "Ge 5.828 3.886 7.438", "Si 5.828 0.000 7.438", "Ge 1.943 0.000 7.438", "Si 1.943 3.886 7.438", "H 4.639 3.886 6.475", "H 7.017 3.886 6.475", "H 6.982 0.000 6.504", "H 4.674 0.000 6.504", "H 3.132 0.000 6.475", "H 0.754 0.000 6.475", "H 0.789 3.886 6.504", "H 3.097 3.886 6.504", "Si 1.679 1.050 52.481", "Si 4.828 1.709 52.430", "Si 5.708 2.621 49.632", "Si 2.193 5.307 46.960", "Si 3.245 2.498 47.758", "Si 3.589 0.047 45.856", "Si 0.404 5.361 44.370", "Si 7.359 2.575 43.646", "Si 5.673 6.697 53.103", "Si 6.432 5.489 39.069", "Si 0.849 1.689 49.644", "Si 0.660 5.864 52.518", "Si 1.538 6.114 39.196", "Si 4.895 2.531 41.671", "Si 6.784 0.110 45.511", "Si 2.480 6.884 43.012", "Si 6.315 5.531 50.447", "Si 2.049 1.755 41.977", "Si 6.162 2.285 39.008", "Si 1.392 1.464 39.121", "Si 4.051 5.497 40.927", "Si 0.084 6.863 48.331", "H 1.034 1.482 53.723", "H 5.145 3.003 53.045", "H 1.519 4.835 53.103", "H 4.683 6.057 53.972", "O 3.920 5.877 36.797", "O 4.718 2.307 48.399", "O 1.046 2.547 42.947", "O 2.854 7.571 44.432", "O 5.146 1.847 40.214", "O 1.943 7.696 39.187", "O 7.554 1.497 39.234", "O 3.079 1.425 46.551", "O 4.620 4.100 41.466", "O 1.678 0.189 42.112", "O 6.370 3.878 39.059", "O 3.598 1.927 42.419", "O 3.190 6.571 46.803", "O 2.648 5.374 40.124", "O 7.190 4.107 44.132", "O 6.329 6.110 37.592", "O 1.549 5.566 37.691", "O 1.470 5.629 43.177", "O 5.183 0.115 45.655", "O 5.437 1.815 37.639", "O 7.171 6.200 53.504", "O 1.528 7.214 52.289", "O 1.312 5.036 45.650", "O 7.271 1.523 44.877", "O 7.707 1.942 36.523", "O 5.601 0.539 53.247", "O 3.244 1.429 52.516", "O 1.938 2.234 40.440", "O 3.823 6.441 42.223", "O 2.110 2.337 48.892", "O 0.046 5.921 39.789", "O 5.561 4.155 50.102", "O 0.988 1.846 51.245", "O 6.504 6.350 49.062", "O 0.841 0.119 49.304", "O 2.089 2.083 37.804", "O 0.016 5.311 51.120", "O 6.188 2.254 42.586", "O 7.249 6.672 44.547", "O 5.406 6.317 51.535", "O 7.232 2.363 49.159", "O 7.478 7.627 46.953", "O 3.102 4.011 47.224", "O 1.107 5.623 48.120", "O 5.177 6.115 39.925", "O 5.322 1.676 50.884", "Na 4.112 0.054 38.178"]}, "notes_on_the_results": {"warnings": ["The doped cell has a partly filled band. So its step includes the band bending in Si₀.₇₅Ge₀.₂₅ by any carriers that balance the dopant's charge, and isn't a change in the band offset.", "In r²SCAN the segregation energy from Si₀.₇₅Ge₀.₂₅ changes by −0.30 eV at the lower density, so the main value isn't a lone dopant's."]}, "run_times": ["r²SCAN relaxation in our DFT code, 37 runs (168 to 337 atoms): 110 to 1,245 s each on 16 vCPUs (AMD EPYC).", "search of the dopant's sites with the learned potential PET-MAD (168 atoms): 690 s on 16 vCPUs (AMD EPYC).", "run in our DFT code that needed a larger machine, 3 runs (168 to 169 atoms): 1,283 to 2,279 s each on 16 vCPUs (AMD EPYC).", "r²SCAN relaxation in our DFT code, 3 runs (168 to 169 atoms): 764 to 823 s each on 32 vCPUs (AMD EPYC).", "r²SCAN single point in our DFT code, 20 runs (2 to 336 atoms): 8 to 306 s each on 16 vCPUs (AMD EPYC).", "HSE06 single point in our DFT code, 4 runs (168 to 169 atoms): 171 to 273 s each on 32 vCPUs (AMD EPYC).", "HSE06 single point in our DFT code, 4 runs (168 to 169 atoms): 164 to 262 s each on 16 vCPUs (AMD EPYC, Intel Xeon).", "r²SCAN single point in our DFT code, 2 runs (337 atoms): 281 to 289 s each on 32 vCPUs (AMD EPYC).", "r²SCAN band edges of a bulk crystal in our DFT code, 2 runs (8 atoms): 6 to 10 s each on 16 vCPUs (AMD EPYC).", "HSE06 band edges of a bulk crystal in our DFT code (8 atoms): 12 s on 16 vCPUs (AMD EPYC)."]}